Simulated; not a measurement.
{"material": "amorphous SiO₂/largely crystalline HfO₂ with an oxide layer of 50% Al and 50% Ge", "family": "dipole layers between amorphous silica and largely crystalline hafnia", "design": {"dopant": "Ge", "codopant": "Al", "share": 50}, "added_cations_1e14_per_cm2": {"Al": 3.63, "Ge": 3.63}, "method": "Learned potentials made this structure. NEP89 quenched the two films, and PET-MAD relaxed them, and then, with every mass set to 25 u, melted the middle of the stack at 5000 K, held it at 3200 K for 4.5 ps, cooled it to 1400 K in 9 ps and then to 100 K, and relaxed it. r²SCAN at 500 eV (PAW, Γ point, dipole correction) then relaxed it for up to 12 steps, towards 0.12 eV/Å. Atoms tagged 0 stayed where the potentials put them, and those tagged 2 moved as one body. The undoped stacks' and crystalline oxides' values were calculated beforehand in the DFT code, with the same PAW files. A threshold shift is the vacuum step of a blank, which is the same stack with a layer of HfO₂, less this stack's.", "check_against_measurements": "This method missed its check: for six elements, differences between mean shifts were 0.32 V off, where 0.25 was allowed and predicting no change gives 0.44. That supports a large change's direction, and not its size. The other quantities are unchecked. Measured with Al alone, in other stacks: +40 mV for each 10¹⁴/cm² (Suarez-Segovia et al., IEEE Electron Device Letters), and +0.12 V for 0.56 nm of its oxide (Zheng et al., IEEE Transactions on Electron Devices, 2022). No measured shift was compared for Ge.", "limits": "There is no silicon channel, gate metal or fixed charge, and the layer was put at the interface by hand. The potentials have no explicit long-range electrostatics. PET-MAD's energies favour large dipoles more than r²SCAN's do, so it probably exaggerates differences between layers. The slab's free faces can set its gap. The melt's height is fixed by an assumed volume for each oxide, which the added thickness mostly repeats.", "note": "This is one small glass. Its step scatters from glass to glass by 0.6 to 1.2 V, depending on the layer, so only the mean of many is a prediction. A state's shares are as the DFT code divides it among the atoms, and another division would give other shares.", "zero_of_the_shifts": "The blank only adds HfO₂ to HfO₂, which should shift nothing, yet its vacuum step lies 0.26 ± 0.05 V from that of the stack with no layer, for an unknown cause. So the zero of these shifts is unsure by about that much, and those from the blank were mostly more negative than the measured ones.", "threshold_shift_of_all_cells_V": {"mean": 0.237, "standard_error": 0.084, "cells": 124, "mean_from_the_stack_with_no_layer": 0.502}, "r2SCAN": {"vacuum_step_hafnia_less_silica_eV": -3.38, "slab_gap_eV": 2.992, "highest_filled_state_shares": {"O": 0.96, "Si": 0.03, "Hf": 0.0, "Ge": 0.0, "Al": 0.0}, "lowest_empty_state_shares": {"O": 0.48, "Si": 0.0, "Hf": 0.34, "Ge": 0.17, "Al": 0.01}, "threshold_shift_V": 1.736, "largest_force_left_eV_per_angstrom": 0.074, "dopants": {"Al": {"effective_coordination_number": 3.94, "oxygen_bond_angstrom": 1.767, "share_of_its_oxygens_on_Si": 0.36, "share_of_its_oxygens_on_Hf": 0.43}, "Ge": {"effective_coordination_number": 4.1, "oxygen_bond_angstrom": 1.765, "share_of_its_oxygens_on_Si": 0.07, "share_of_its_oxygens_on_Hf": 0.6}}, "Si_O_Si_bridges": 43, "oxygens_on_one_Si": 10, "O_O_bonds": 0}, "structure_from_the_learned_potentials": {"cell_angstrom": [10.5, 10.5, 29.0], "elements": "O O O O O O Si Si Si O O O Si O Si Si Si Si O O O O O Si O O O Si O O Si O O O Si O O O Si O O Si O O O O O Si Si O Si O O O O O Si O O Si O Si O Si Si Si O O Si O O O O Hf Hf O Hf Hf O O Hf O O O Hf O O O O O O O Hf O Hf O O O O O Hf Hf O O O Hf Hf Hf O Hf O Hf O O O Hf O Hf O O O O O Hf O O O O O Hf O O Hf O Hf O O O Hf O O Hf Hf O Ge O Al O O O Al Ge O O Al O Ge O O O Ge O O O Al O", "tags": "1100110000001101000110000111010110110110110000010000101110000101010101111222211212222121212221212122212221121111211212122121111222121111111122121111111111111111111111", "positions_angstrom": [[0.032, 5.866, 12.502], [3.989, 7.821, 10.619], [2.245, 6.961, 6.094], [9.739, 0.756, 5.307], [0.511, 1.314, 11.071], [7.276, 10.058, 10.035], [4.377, 3.445, 6.875], [8.325, 4.834, 6.655], [2.793, 5.748, 7.022], [3.972, 4.904, 6.243], [1.731, 2.239, 8.945], [9.006, 8.667, 5.635], [4.979, 0.241, 12.209], [3.896, 9.57, 12.591], [6.05, 4.673, 8.883], [7.802, 0.195, 11.439], [5.438, 9.182, 6.711], [8.047, 7.608, 6.432], [8.058, 1.578, 7.078], [0.384, 3.892, 10.668], [5.64, 6.095, 9.478], [2.16, 9.079, 7.844], [0.265, 2.458, 6.884], [9.608, 6.411, 8.666], [4.755, 3.789, 8.435], [7.181, 3.876, 9.72], [2.274, 7.414, 12.493], [0.324, 10.262, 11.469], [3.973, 8.956, 6.036], [8.514, 4.238, 11.915], [6.451, 1.424, 6.955], [5.852, 3.286, 11.737], [8.992, 8.268, 16.498], [10.213, 9.863, 7.514], [9.855, 4.957, 11.329], [7.97, 1.796, 11.255], [1.187, 9.284, 5.437], [3.688, 5.264, 10.932], [2.097, 4.211, 15.028], [9.506, 5.06, 7.768], [9.422, 6.046, 10.207], [1.288, 6.442, 13.316], [5.422, 9.258, 8.354], [1.712, 4.614, 7.494], [3.032, 2.526, 6.761], [6.487, 8.022, 6.305], [5.645, 2.652, 6.243], [4.075, 6.402, 9.827], [9.346, 2.083, 6.218], [3.34, 6.514, 8.334], [2.411, 8.58, 6.308], [6.914, 4.845, 7.502], [6.567, 10.418, 12.503], [8.411, 7.38, 8.041], [0.619, 9.423, 10.055], [9.226, 10.051, 11.835], [1.363, 2.569, 10.535], [0.404, 7.352, 8.437], [8.251, 6.157, 5.718], [1.647, 2.975, 7.516], [6.047, 0.08, 6.152], [3.787, 7.973, 12.231], [5.942, 1.275, 8.488], [7.364, 3.292, 11.211], [10.173, 9.781, 5.893], [5.837, 10.439, 9.385], [8.738, 3.546, 5.734], [4.836, 0.354, 10.592], [0.667, 8.96, 8.458], [3.276, 3.194, 14.705], [1.163, 9.97, 12.844], [4.485, 1.465, 13.145], [0.257, 9.819, 18.154], [2.009, 4.403, 22.161], [9.006, 4.396, 22.167], [0.257, 0.261, 21.869], [0.262, 6.986, 23.262], [0.367, 8.088, 19.485], [8.932, 9.442, 19.993], [7.26, 5.512, 21.882], [8.854, 10.423, 18.288], [7.26, 0.262, 21.876], [5.511, 5.842, 23.693], [0.241, 2.983, 21.678], [3.758, 1.733, 23.262], [2.96, 0.587, 15.477], [2.007, 0.593, 23.679], [1.805, 1.638, 18.825], [5.505, 3.031, 23.646], [2.077, 9.324, 20.036], [2.017, 8.286, 23.625], [3.776, 8.235, 21.674], [0.253, 1.734, 23.261], [0.84, 7.092, 14.744], [3.767, 6.988, 23.261], [8.957, 4.01, 20.047], [9.012, 8.283, 23.639], [3.773, 3.966, 18.242], [2.013, 5.846, 23.685], [2.0, 3.033, 23.628], [5.512, 9.648, 22.157], [3.632, 8.012, 19.606], [9.008, 0.588, 23.687], [3.761, 0.262, 21.867], [5.517, 8.284, 23.637], [7.277, 2.934, 19.586], [7.388, 7.812, 19.558], [5.511, 4.397, 22.17], [4.115, 0.856, 18.105], [3.604, 2.478, 19.496], [1.959, 3.966, 20.03], [4.089, 3.869, 12.33], [5.503, 0.588, 23.685], [3.667, 6.476, 18.19], [5.55, 6.904, 19.747], [7.256, 1.734, 23.269], [5.762, 4.282, 20.006], [9.008, 9.647, 22.16], [5.266, 4.724, 13.81], [9.015, 5.841, 23.691], [3.766, 2.984, 21.68], [0.307, 4.039, 17.931], [3.764, 5.51, 21.877], [2.201, 0.02, 17.373], [5.597, 1.662, 19.91], [5.738, 1.949, 15.616], [1.034, 7.216, 17.5], [8.999, 3.031, 23.645], [7.254, 2.981, 21.684], [2.01, 9.652, 22.154], [1.075, 9.556, 15.81], [0.258, 5.509, 21.876], [5.416, 5.428, 18.312], [5.188, 9.481, 19.983], [0.177, 2.88, 19.578], [9.146, 1.591, 19.293], [6.987, 9.451, 18.292], [3.293, 8.876, 17.665], [3.04, 7.299, 16.239], [7.034, 6.648, 17.744], [0.256, 8.234, 21.676], [7.264, 6.988, 23.268], [1.97, 5.276, 18.364], [7.266, 8.232, 21.679], [5.568, 6.3, 14.352], [7.082, 1.294, 17.934], [2.147, 9.808, 14.314], [7.187, 6.862, 14.764], [2.242, 5.142, 13.671], [8.705, 2.588, 16.224], [4.182, 1.733, 14.85], [5.659, 0.23, 18.781], [1.864, 6.726, 19.852], [9.173, 7.001, 19.483], [0.191, 8.031, 16.095], [4.834, 6.43, 15.987], [7.01, 2.51, 16.557], [2.339, 5.25, 16.285], [0.666, 3.542, 15.244], [3.219, 8.466, 14.769], [8.037, 6.776, 16.276], [9.146, 5.475, 16.19], [5.016, 7.286, 13.022], [6.724, 3.843, 17.705], [9.882, 3.935, 16.327], [2.657, 2.781, 11.453]]}, "structure_after_r2SCAN": {"cell_angstrom": [10.5, 10.5, 29.0], "elements": "O O O O O O Si Si Si O O O Si O Si Si Si Si O O O O O Si O O O Si O O Si O O O Si O O O Si O O Si O O O O O Si Si O Si O O O O O Si O O Si O Si O Si Si Si O O Si O O O O Hf Hf O Hf Hf O O Hf O O O Hf O O O O O O O Hf O Hf O O O O O Hf Hf O O O Hf Hf Hf O Hf O Hf O O O Hf O Hf O O O O O Hf O O O O O Hf O O Hf O Hf O O O Hf O O Hf Hf O Ge O Al O O O Al Ge O O Al O Ge O O O Ge O O O Al O", "tags": "1100110000001101000110000111010110110110110000010000101110000101010101111222211212222121212221212122212221121111211212122121111222121111111122121111111111111111111111", "positions_angstrom": [[-0.176, 5.77, 12.463], [3.892, 7.765, 10.567], [2.245, 6.961, 6.094], [9.739, 0.756, 5.307], [0.293, 1.297, 10.962], [7.214, 10.034, 10.044], [4.377, 3.445, 6.875], [8.325, 4.834, 6.655], [2.793, 5.748, 7.022], [3.972, 4.904, 6.243], [1.731, 2.239, 8.945], [9.006, 8.667, 5.635], [4.853, 0.133, 12.136], [3.836, 9.427, 12.558], [6.05, 4.673, 8.883], [7.689, 0.144, 11.463], [5.438, 9.182, 6.711], [8.047, 7.608, 6.432], [8.058, 1.578, 7.078], [0.2, 3.854, 10.579], [5.622, 6.051, 9.56], [2.16, 9.079, 7.844], [0.265, 2.458, 6.884], [9.608, 6.411, 8.666], [4.755, 3.789, 8.435], [7.171, 3.81, 9.676], [2.025, 7.39, 12.317], [0.179, 10.251, 11.392], [3.973, 8.956, 6.036], [8.344, 4.2, 11.905], [6.451, 1.424, 6.955], [5.698, 3.234, 11.594], [8.632, 8.107, 16.316], [10.213, 9.863, 7.514], [9.665, 4.894, 11.26], [7.844, 1.745, 11.332], [1.187, 9.284, 5.437], [3.557, 5.19, 10.855], [1.74, 4.042, 14.744], [9.506, 5.06, 7.768], [9.306, 6.047, 10.19], [1.115, 6.369, 13.151], [5.422, 9.258, 8.354], [1.712, 4.614, 7.494], [3.032, 2.526, 6.761], [6.487, 8.022, 6.305], [5.645, 2.652, 6.243], [4.033, 6.342, 9.803], [9.346, 2.083, 6.218], [3.34, 6.514, 8.334], [2.411, 8.58, 6.308], [6.914, 4.845, 7.502], [6.433, 10.349, 12.503], [8.411, 7.38, 8.041], [0.55, 9.399, 10.038], [9.112, 9.993, 11.848], [1.19, 2.541, 10.476], [0.404, 7.352, 8.437], [8.251, 6.157, 5.718], [1.647, 2.975, 7.516], [6.047, 0.08, 6.152], [3.585, 7.872, 12.146], [5.942, 1.275, 8.488], [7.242, 3.229, 11.169], [10.173, 9.781, 5.893], [5.804, 10.437, 9.36], [8.738, 3.546, 5.734], [4.742, 0.285, 10.534], [0.667, 8.96, 8.458], [2.928, 3.022, 14.531], [1.058, 9.958, 12.72], [4.252, 1.378, 12.969], [-0.161, 9.553, 17.885], [1.548, 4.087, 21.838], [8.545, 4.081, 21.844], [-0.204, -0.054, 21.546], [-0.199, 6.671, 22.939], [-0.077, 7.804, 19.177], [8.44, 9.168, 19.663], [6.799, 5.196, 21.559], [8.419, 10.106, 17.929], [6.799, -0.053, 21.553], [5.05, 5.527, 23.37], [-0.22, 2.668, 21.355], [3.297, 1.418, 22.939], [2.619, 0.427, 15.319], [1.546, 0.278, 23.356], [1.408, 1.381, 18.549], [5.045, 2.715, 23.324], [1.632, 9.052, 19.734], [1.556, 7.971, 23.302], [3.315, 7.92, 21.351], [-0.208, 1.419, 22.938], [0.682, 6.976, 14.615], [3.306, 6.673, 22.939], [8.512, 3.704, 19.732], [8.552, 7.968, 23.316], [3.326, 3.689, 17.901], [1.552, 5.531, 23.362], [1.54, 2.717, 23.305], [5.052, 9.332, 21.835], [3.19, 7.713, 19.304], [8.548, 0.273, 23.364], [3.301, -0.053, 21.544], [5.056, 7.969, 23.314], [6.835, 2.652, 19.248], [6.931, 7.536, 19.238], [5.051, 4.082, 21.847], [3.711, 0.586, 17.86], [3.234, 2.24, 19.19], [1.523, 3.683, 19.727], [3.936, 3.761, 12.204], [5.043, 0.272, 23.362], [3.199, 6.188, 17.935], [5.11, 6.593, 19.419], [6.795, 1.419, 22.946], [5.253, 3.931, 19.674], [8.547, 9.332, 21.837], [5.108, 4.406, 13.837], [8.554, 5.525, 23.368], [3.305, 2.668, 21.358], [-0.11, 3.736, 17.586], [3.303, 5.195, 21.554], [1.812, -0.22, 17.179], [5.22, 1.336, 19.63], [5.366, 1.614, 15.4], [0.62, 7.001, 17.263], [8.539, 2.716, 23.322], [6.793, 2.666, 21.361], [1.55, 9.337, 21.831], [0.73, 9.387, 15.594], [-0.202, 5.193, 21.553], [4.965, 5.173, 17.94], [4.782, 9.173, 19.682], [-0.259, 2.588, 19.24], [8.77, 1.288, 18.919], [6.522, 9.171, 17.931], [2.892, 8.608, 17.426], [2.622, 7.065, 15.992], [6.666, 6.362, 17.476], [-0.205, 7.918, 21.353], [6.804, 6.673, 22.946], [1.523, 4.994, 18.085], [6.805, 7.917, 21.356], [5.268, 6.037, 14.257], [6.706, 1.05, 17.624], [1.901, 9.661, 14.192], [6.826, 6.766, 14.595], [2.102, 5.096, 13.515], [8.322, 2.427, 15.875], [3.81, 1.56, 14.642], [5.26, -0.065, 18.474], [1.409, 6.444, 19.589], [8.726, 6.729, 19.198], [-0.161, 7.886, 15.892], [4.45, 6.142, 15.855], [6.649, 2.277, 16.237], [1.899, 5.011, 16.057], [0.268, 3.436, 14.804], [2.98, 8.325, 14.636], [7.714, 6.585, 16.064], [8.869, 5.342, 15.909], [4.649, 6.953, 12.936], [6.299, 3.593, 17.388], [9.516, 3.747, 15.955], [2.418, 2.74, 11.479]]}, "run_times": ["melt and quench of 2 cells with the learned potential PET-MAD, 64 runs (166 atoms): 2,075 to 5,449 s each on 4 vCPUs (AMD EPYC, Intel Xeon).", "r²SCAN relaxation, 128 runs (166 atoms): 101 to 726 s each on 16 vCPUs (AMD EPYC, Intel Xeon).", "HSE06 single point, 4 runs (166 atoms): 355 to 490 s each on 16 vCPUs (AMD EPYC)."]}